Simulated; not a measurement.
{"formula": "KAuSn3", "space_group": "I4mm", "property": "plasma frequency and Fermi velocity", "method": {"name": "r²SCAN", "program": "The DFT code and BoltzTraP2 26.3.1", "known_error": "In our tests on 28 metals, its plasma frequencies missed the measured ones by 13% in the median and were mostly too high, most of all in the magnets Fe and FeSn, at 1.7 and 2.6 times the measured."}, "notes": ["BoltzTraP2 interpolated the bands from 918 irreducible k-points. The sums over the Fermi surface are at 300 K, without spin–orbit coupling. The plasma frequency is Drude's, unscreened. All electrons are taken to have one mean free path λ, which isn't calculated. Correlations that make electrons heavier are left out."], "structure": {"cell": {"a": 4.935, "c": 11.639}, "sites": [["K", "2a", 0, 0, 0], ["Au", "2a", 0, 0, 0.3692], ["Sn", "2a", 0, 0, 0.6027], ["Sn", "4b", 0, 0.5, 0.2561]], "relaxed_in": "r²SCAN", "starting_structure": "a calculated one from the Alexandria database"}, "values": {"plasma_frequency_eV": 4.77, "rms_fermi_velocity_1e5_m_per_s": 7.68, "resistivity_times_mean_free_path_1e-16_ohm_m2": 18.3, "lowest_plasma_frequency_eV": 3.14, "highest_plasma_frequency_eV": 5.41, "resistivity_times_mean_free_path_along_best_axis_1e-16_ohm_m2": 14.8, "resistivity_times_mean_free_path_along_worst_axis_1e-16_ohm_m2": 35.4}, "ground_state": {"method": "r²SCAN", "program": "dft", "energy_above_hull_meV_per_atom": 0, "magnetic_order": "none"}, "notes_on_the_results": {"notes": ["The plasma frequency is 5.41 eV in the ab plane and 3.14 along c, with a root mean square of 4.77. On their own k-mesh, these sums have 0.42 states per eV and atom at the Fermi level.", "The resistivity times λ is 14.8 × 10⁻¹⁶ Ω m² in the ab plane and 35.4 along c, with a harmonic mean of 18.3."]}, "run_times": {"this_property": ["r²SCAN single point with band energies, 2 runs (5 atoms, 400 k-points): 21 s (bands at 60 k-points) and 23 s (bands at 153 k-points) on 4 vCPUs (Intel Xeon).", "r²SCAN single point with band energies, 5 runs (5 atoms, 400 k-points): from 9 s (bands at 338 k-points) to 30 s (bands at 918 k-points) on 16 vCPUs (Intel Xeon), summing to 1.7 min.", "BoltzTraP2, band interpolation and Boltzmann transport, 4 runs (5 atoms, 3 bands): from 7 s (60 irreducible k-points) to 13 s (918 irreducible k-points) on 4 vCPUs (AMD EPYC), summing to 34 s.", "Together these used 32 vCPU-minutes."]}}